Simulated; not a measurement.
{"series": "Capture at the levels of F_O–Zr_Al in α-Al₂O₃", "what_changes": "the charge", "about": "These values are gathered from the members' own records, and the series may have further members that aren't given here. A pair of members is compared in the methods that have both. The methods disagree on it if two put it in opposite orders, each by more than any stated margin, and it's otherwise too close to tell if one is within that margin. Signs are counted likewise. A percentage is null where the mean size is within the margin. Agreement between methods doesn't show that they're right.", "quantities": [{"quantity": "the level above the valence band, in eV", "methods_and_checks": ["DFT, in supercells of 120 to 224 sites, with the screened hybrid HSE06, r²SCAN with 1/ε∞ of exact exchange (DD-r²SCAN), the middle-range hybrid HISS and plain r²SCAN. Each has its own band edges and its own curves, along the line between the two charges' minima. A small v is a vacancy. HSE06's levels passed their lab check, missing 55 measured ones, mostly in Si, Ge and GaN, by 0.13 eV on average (10% of the gap), while HISS's and r²SCAN's failed it. HSE06's differences within a host missed by 0.14 eV, nearly their own mean size, its only three in oxides were about 0.4 eV too shallow, and no gate oxide or silicon nitride was checked."], "members": [{"member": "(+2/+1)", "note": "Its own record has further notes.", "HSE06": 5.51, "DD-r²SCAN": 6.47, "HISS": 6.06, "r²SCAN": 4.78}, {"member": "(+1/0)", "note": "Its own record has further notes.", "HSE06": 6.49, "DD-r²SCAN": 7.73, "HISS": 7.31, "r²SCAN": 5.72}, {"member": "(-1/-2)", "note": "Its own record has further notes. In F_O–Zr_Al(-1), F has left its site. In F_O–Zr_Al(-2), F has left its site.", "HSE06": 7.06, "DD-r²SCAN": 8.32, "HISS": 7.84, "r²SCAN": 6.33}], "agreement": {"margin": 0.03, "all methods": {"on_each_member's_sign": {"agree": 3, "disagree": 0}, "on_each_pair's_order": {"agree": 3, "disagree": 0}}, "DD-r²SCAN against HSE06": {"on_each_member's_sign": {"agree": 3, "disagree": 0}, "on_each_pair's_order": {"agree": 3, "disagree": 0}, "mean_difference": 1.15, "mean_absolute_difference_as_percent_of_the_mean_size": 18.2, "mean_absolute_difference_in_changes_between_members_as_percent_of_their_mean_size": 19.4}, "HISS against HSE06": {"on_each_member's_sign": {"agree": 3, "disagree": 0}, "on_each_pair's_order": {"agree": 3, "disagree": 0}, "mean_difference": 0.717, "mean_absolute_difference_as_percent_of_the_mean_size": 11.3, "mean_absolute_difference_in_changes_between_members_as_percent_of_their_mean_size": 17.4}, "r²SCAN against HSE06": {"on_each_member's_sign": {"agree": 3, "disagree": 0}, "on_each_pair's_order": {"agree": 3, "disagree": 0}, "mean_difference": -0.743, "mean_absolute_difference_as_percent_of_the_mean_size": 11.7, "mean_absolute_difference_in_changes_between_members_as_percent_of_their_mean_size": 2.6}}}, {"quantity": "the mean of the two charges' relaxation energies, in eV", "methods_and_checks": ["DFT, in supercells of 120 to 224 sites, with the screened hybrid HSE06, r²SCAN with 1/ε∞ of exact exchange (DD-r²SCAN), the middle-range hybrid HISS and plain r²SCAN. Each has its own band edges and its own curves, along the line between the two charges' minima. A small v is a vacancy. These missed their lab check: 20 in HSE06, mostly in GaN, were too large by 0.17 eV on average (53% of their mean), as an offset and not a factor, though changes within a host were good to 28%."], "members": [{"member": "(+2/+1)", "note": "Its own record has further notes.", "HSE06": 1.26, "DD-r²SCAN": 1.33, "HISS": 1.33, "r²SCAN": 1.23}, {"member": "(+1/0)", "note": "Its own record has further notes.", "HSE06": 1.6, "DD-r²SCAN": 1.67, "HISS": 1.69, "r²SCAN": 1.51}, {"member": "(-1/-2)", "note": "Its own record has further notes. In F_O–Zr_Al(-1), F has left its site. In F_O–Zr_Al(-2), F has left its site.", "HSE06": 1.35, "DD-r²SCAN": 1.48, "HISS": 1.49, "r²SCAN": 1.26}], "agreement": {"margin": 0.03, "all methods": {"on_each_member's_sign": {"agree": 3, "disagree": 0}, "on_each_pair's_order": {"disagree": 0}}, "DD-r²SCAN against HSE06": {"on_each_member's_sign": {"agree": 3, "disagree": 0}, "on_each_pair's_order": {"agree": 3, "disagree": 0}, "mean_difference": 0.09, "mean_absolute_difference_as_percent_of_the_mean_size": 6.4, "mean_absolute_difference_in_changes_between_members_as_percent_of_their_mean_size": 17.6}, "HISS against HSE06": {"on_each_member's_sign": {"agree": 3, "disagree": 0}, "on_each_pair's_order": {"agree": 3, "disagree": 0}, "mean_difference": 0.1, "mean_absolute_difference_as_percent_of_the_mean_size": 7.1, "mean_absolute_difference_in_changes_between_members_as_percent_of_their_mean_size": 20.6}, "r²SCAN against HSE06": {"on_each_member's_sign": {"agree": 3, "disagree": 0}, "on_each_pair's_order": {"disagree": 0}, "mean_difference": -0.07, "mean_absolute_difference_as_percent_of_the_mean_size": 5.0, "mean_absolute_difference_in_changes_between_members_as_percent_of_their_mean_size": 17.6}}}, {"quantity": "the classical barrier to capturing an electron, in eV, where the level is in the gap and the curves give one under 2.5", "methods_and_checks": ["DFT, in supercells of 120 to 224 sites, with the screened hybrid HSE06, r²SCAN with 1/ε∞ of exact exchange (DD-r²SCAN), the middle-range hybrid HISS and plain r²SCAN. Each has its own band edges and its own curves, along the line between the two charges' minima. A small v is a vacancy. These missed their lab check: half of 16 in HSE06 were 0.12 to 2.3 eV where the measured activation energy is under 0.09, so a high one doesn't show that the real capture is slow."], "members": [{"member": "(+2/+1)", "note": "Its own record has further notes. HSE06's, DD-r²SCAN's, HISS's and r²SCAN's rest on an extended curve."}, {"member": "(+1/0)", "note": "Its own record has further notes.", "HSE06": 0.0, "HISS": 0.05, "r²SCAN": 0.0}, {"member": "(-1/-2)", "note": "Its own record has further notes. In F_O–Zr_Al(-1), F has left its site. In F_O–Zr_Al(-2), F has left its site.", "HSE06": 0.03, "DD-r²SCAN": 0.01, "HISS": 0.0, "r²SCAN": 0.05}]}]}